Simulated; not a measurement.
{"formula": "Mg3Al2Si3O12", "space_group": "Ia-3d", "property": "relaxed structure and ground state", "method": {"name": "rev-vdW-DF2", "program": "VASP 6.6.1", "in_general": "The crystal is relaxed with density functional theory in VASP, a plane-wave PAW code, using rev-vdW-DF2, a nonlocal van der Waals functional, with spin. DFT starts from a learned potential's guess (PET-MAD or PET-OMat) where that lies near the starting structure, and from the starting structure too where the guess goes far. A few collinear magnetic orders are tried wherever a moment survives, and the relaxation keeps the starting symmetry unless such an order lowers it. All this is at 0 K, for perfectly ordered crystals, without zero-point energy, spin–orbit coupling or a Hubbard U. VASP gives the energies, forces and stresses, and our own optimiser moves the atoms and the cell, with the stress corrected for the finite cutoff."}, "structure": {"cell": {"a": 11.512}, "sites": [["Mg", "24c", 0.125, 0, 0.25], ["Al", "16a", 0, 0, 0], ["Si", "24d", 0.375, 0, 0.25], ["O", "96h", 0.0327, 0.5512, 0.3468]], "relaxed_in": "rev-vdW-DF2", "starting_structure": "a measured one from the Crystallography Open Database", "before_relaxation": {"space_group": "Ia-3d", "cell": {"a": 11.454}, "sites": [["Mg", "24c", 0.125, 0, 0.25], ["Al", "16a", 0, 0, 0], ["Si", "24d", 0.375, 0, 0.25], ["O", "96h", 0.0329, 0.5503, 0.3467]]}}, "values": {"volume_Å3_per_atom": 9.54, "density_g_per_cm3": 3.51, "formation_energy_eV_per_atom": -3.014, "band_gap_eV": 5.1, "least_direct_gap_eV": 5.15, "magnetic_order": "none"}, "measured": ["Measured at 300 K: a = 11.454 Å (Pavese et al., American Mineralogist 80, 457, 1995; COD 9001685). The relaxed volume is 1.5% larger. In the measured cell, the relaxed fractional coordinates put every atom within 0.02 Å of its measured place."], "notes_on_the_results": {"notes": ["Relaxed Mg₃Al₂Si₃O₁₂: space group Ia-3d, 80 atoms in the primitive cell, 9.54 Å³ per atom, 3.51 g/cm³", "Neighbours: Mg has 8 O (4 at 2.21 and 4 at 2.34 Å). Al has 6 O at 1.90 Å [AlO₆ octahedron]. Si has 4 O at 1.65 Å [SiO₄ tetrahedron, angles 100 to 115°]. O has 1 Si at 1.65 Å, 1 Al at 1.90 Å (Si–O–Al 130°) and 2 Mg at 2.21 and 2.34 Å. The shortest Mg–Si distance is 2.88 Å, Mg–Al 3.22 Å, Al–Si 3.22 Å, Mg–Mg 3.52 Å and Si–Si 3.52 Å.", "Formation energy: −3.014 eV per atom, from hcp Mg (space group P6_3/mmc), fcc Al (space group Fm-3m), Si (space group Fd-3m) and O₂ molecules.", "Magnetism: no moments survive from a start with parallel spins.", "Band gap (rev-vdW-DF2): 5.10 eV, indirect, from H to Γ. The least direct gap is 5.15 eV, at Γ."]}, "run_times": {"this_calculation": ["The learned potential PET-MAD, first guess at the structure, which DFT may not use (80 atoms): 13 s on 4 vCPUs (Intel Xeon).", "VASP, rev-vdW-DF2 single point, 2 runs (80 atoms): 3.5 min (3×3×3 k-mesh) and 5.1 min (2×2×2 k-mesh, spin-polarised, light settings) on 32 vCPUs.", "The learned potential PET-OMat, finite-difference Hessian to precondition DFT's relaxation (80 atoms): 15 s on 4 vCPUs (AMD EPYC).", "VASP, rev-vdW-DF2 relaxation (80 atoms, 2×2×2 k-mesh, 3 steps): 8.6 min on 32 vCPUs (AMD EPYC).", "VASP, rev-vdW-DF2 single point with band energies (80 atoms, 3×3×3 k-mesh, bands at 34 k-points): 19 min on 32 vCPUs (Intel Xeon).", "Together these used 19 vCPU-hours."]}}